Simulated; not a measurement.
{"formula": "Li2HgP4O12", "space_group": "P2_1/c", "property": "Bader charges", "method": {"name": "r²SCAN, with Bader's analysis of the density", "program": "our DFT code", "known_error": "In our tests on over 100 crystals, our DFT code's and VASP's mean charges of an element differed by 0.01 e in the median, and by about 0.3 e at most, in perchlorates, where our DFT code's match a calculation with all the electrons."}, "notes": ["Sites are numbered by element in the order of the structure's list, and are given only where an element's atoms differ by 0.05 e or more.", "A Bader charge is not an oxidation state: in a salt it's usually smaller, and in an alloy it also counts how the atoms share the space.", "Our own script averages the atoms' charges, and gives any maximum of the density on a bond between two like atoms of a non-metal or metalloid to those atoms.", "The values leave out spin–orbit coupling.", "The remaining notes are on the crystal's structure and ground state.", "The gap in r²SCAN is typically 20 to 30% too narrow, by our tests."], "values": {"mean_charges_e": {"Li": 0.92, "Hg": 1.29, "P": 3.87, "O": -1.55}, "charges_of_unlike_sites_e": {"O1": -1.54, "O2": -1.54, "O3": -1.6, "O4": -1.61, "O5": -1.43, "O6": -1.58, "O7": -1.58, "O8": -1.45, "O9": -1.6, "O10": -1.6, "O11": -1.53, "O12": -1.54}, "mean_basin_volumes_Å3": {"Li": 3.3, "Hg": 18.4, "P": 2.9, "O": 15.9}}, "structure": {"cell": {"a": 9.475, "b": 10.011, "c": 9.566, "beta": 92.06}, "sites": [["Li", "4e", 0.1095, 0.1782, 0.0014], ["Li", "4e", 0.3921, 0.1779, -0.0018], ["Hg", "4e", 0.253, 0.6877, 0.5144], ["P", "4e", 0.0361, 0.6061, 0.7947], ["P", "4e", 0.2345, 0.5378, 0.2272], ["P", "4e", 0.2696, 0.0971, 0.3009], ["P", "4e", 0.498, 0.5999, 0.8009], ["O", "4e", 0.0292, 0.7276, 0.884], ["O", "4e", 0.0329, 0.6164, 0.6395], ["O", "4e", 0.0883, 0.0063, 0.6589], ["O", "4e", 0.1714, 0.5249, 0.8502], ["O", "4e", 0.24, 0.5151, 0.3833], ["O", "4e", 0.247, 0.2136, 0.3936], ["O", "4e", 0.2573, 0.114, 0.1462], ["O", "4e", 0.2646, 0.6777, 0.1851], ["O", "4e", 0.34, 0.0627, 0.6578], ["O", "4e", 0.4208, 0.0352, 0.3465], ["O", "4e", 0.4646, 0.7111, 0.8976], ["O", "4e", 0.4806, 0.616, 0.6463]], "relaxed_in": "r²SCAN", "starting_structure": "a measured one from the Crystallography Open Database"}, "ground_state": {"method": "r²SCAN", "program": "our DFT code", "energy_above_hull_meV_per_atom": 0, "magnetic_order": "none"}, "run_times": {"this_property": ["Our DFT code, r²SCAN single point with Bader charges (76 atoms, 54 k-points): 93 s on 16 vCPUs (AMD EPYC)."]}}